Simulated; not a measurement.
{"property": "capture of carriers at a defect's level", "host": "α-quartz SiO₂", "formula": "SiO2", "space_group": "P3_221", "defect": "Ge on a site of Si next to an interstitial Li", "symbol": "Ge_Si–Li_i", "level": "(+1/0)", "series": ["Capture at the levels of Ge_Si–Li_i in α-quartz SiO₂", "Capture at the (+1/0) level of Ge_Si in α-quartz SiO₂, alone and with a neighbouring defect", "Capture at the (+1/0) level of Li_i in α-quartz SiO₂, alone and with a neighbouring defect"], "method": "Every value is calculated by DFT, and not measured, in our plane-wave PAW DFT code. Each is under its method's name: the screened hybrid HSE06; DD-r²SCAN, which is r²SCAN with a share of 1/ε∞ = 0.417 of unscreened exact exchange; the middle-range hybrid HISS; or plain r²SCAN, whose gap is too narrow. The cell has 144 sites, on r²SCAN's lattice, with one mean-value k-point and smooth cutoffs centred on 510 eV (HSE06 and HISS) and 540 eV (DD-r²SCAN and r²SCAN). Each charge's start came from a search of many sites, shapes and spins in r²SCAN and HSE06, on an earlier build. HSE06 relaxed those starts. To find two states that a downhill path joins, one charge's structure is then given the other charge and relaxed. Each method relaxed both states at those spins, and followed each along the line through the minima, with closed shells kept unpolarised. Lower electronic states were searched for at both minima's structures, and not at the other points. The points take a looser SCF tolerance than the default, which moved a test's energy by under 0.2 meV. Where the carrier leaves its orbital on the defect, the difference of the two curves is extended as a straight line. Levels have Kumagai and Oba's correction (Phys. Rev. B 89, 195205), and count from that method's own band edges. The ions beyond the cell are added, as a second vibration that a point charge displaces, to the relaxation energies, Huang–Rhys factors, light, barriers and cross-sections. Cross-sections follow Alkauskas, Yan and Van de Walle (Phys. Rev. B 90, 075202), on each method's anharmonic curves. All take HSE06's electron–phonon coupling with the bands within 26 meV of the edge, uncorrected for the cell's charge, and a point charge's Sommerfeld factor at HSE06's harmonic mean mass. That analysis is by our own code. There is no spin–orbit coupling, dispersion term, vibrational entropy or narrowing of the gap by vibrations.", "lab_check": {"result": "This kind missed most of the marks that were set before it was compared with measurements. Only its levels passed. The figures are HSE06's, mostly for Si, Ge and GaN, and no gate oxide or silicon nitride was checked.", "levels": "Passed in HSE06 and DD-r²SCAN, and missed in the other two. 55 of 57 were found, and missed by 0.13 eV on average (10% of the gap), and by up to 0.67. DD-r²SCAN's missed by 0.13, HISS's by 0.18 and r²SCAN's by 0.28. Differences within a host missed by 0.14 eV, which is 90% of their mean size, though those over 0.2 eV had the right sign in 93% of pairs. The only three in oxides (Ga₂O₃ and ZnO) were all about 0.4 eV too shallow (34 to 71% of their depth). HSE06's gaps of GaN and AlN are 8% too narrow, and the other hybrids' 5 to 16% too wide. Oxides' gaps may be further off.", "relaxation_energies": "Missed. 20 were too large by 0.17 eV on average (53% of the measured mean), as an offset and not a factor, and the other hybrids' were larger still. In GaN about 0.07 eV of that comes from how the measured ones are defined. Changes within a host were good to 28%, and those over 0.1 eV had the right sign in 96% of pairs. Ten phonon energies were 37% too low, largely as they leave out the ions beyond the cell.", "light": "Missed. All 16 energies were too low, by 0.45 eV on average (17%; DD-r²SCAN's missed by 12% and HISS's by 11%) and by up to 1.3 in ZnO, though changes over 0.2 eV within a host all had the right sign. Ten widths in GaN were within 11% on average, but their order was unreliable.", "cross_sections": "Missed badly. 30 of 44 got a value. The 16 that release under three times their relaxation energy were off by a median factor of 10, and by up to 10⁵. The other 14 were off by a median factor of about 6,000, and by up to 10¹⁰ or more, nearly all too low, as were all 7 at attractive centres.", "barriers": "Missed. The cross-sections' own had a value for only 11, which missed by 0.02 eV on average, or as much as their size. Of the 16 classical barriers on the curves, 8 were under 0.1 eV, and the rest were 0.12 to 2.3 eV. So a high barrier or a small cross-section here doesn't show that the real capture is slow."}, "known_error": "A random sample, of 69 levels of 25 defects, was repeated in HSE06 in a cell about twice as large, at one k-point. In gaps over 2 eV the levels moved by 0.3% of the gap on average, the relaxation energies by 1.5% of their mean and the barriers by 5% of theirs. In narrower gaps those were 1.3%, 7% and 27%, the last mostly in a few cases. Cross-sections typically moved under twofold, but at worst by over 10⁵ (in Ge). By the later, fuller set of those repeats, about one in nine distances between the minima, and one in seven Huang–Rhys factors, moved by 10% or more. Searching 26 crossings in all coordinates changed their barriers by about 20% of their mean, and lowered 5 by over 0.1 eV. In a small cell, VASP's HSE06 repeated 172 sums of the two relaxation energies to 0.3% of their mean in the wider gaps, and to 0.5% in the narrower. In one more it ended in another electronic state, and was 55% higher. A barrier that rests on an extended curve is rough. Searching 61 defects again, with three times the random moves, found a lower state at 7 of their 183 stable charges (4%).", "definitions": "Q is the mass-weighted distance along the straight line from the higher charge's minimum (x = 0) to the lower's (x = 1). A charge's relaxation energy is its energy at the other's structure above its own minimum. Its phonon energy is from the cell's curvature along Q about that minimum, and its Huang–Rhys factor counts the phonons in its relaxation. A barrier on the curves is the least classical energy at which the two states meet, with the carrier at its band's edge. Tunnelling or a crossing off the line can make a real activation energy far lower, and a repulsive centre's field adds to it. Marcus's is (released − λ)²/4λ, for the mean relaxation energy λ, where the two are within twofold. A capture is inverted if it releases more than the final charge's relaxation energy. Light's energies are vertical ones, between the level and that band's edge. They're given where they lie in the gap and both charges keep the carrier on the defect, and don't show that it glows. A width is at half height, for a Gaussian. It takes one vibration along the line for all those in the cell, and so is narrower than they would give wherever soft and stiff ones both take part. A cross-section is for direct capture by many phonons alone, into one final structure, and is the coefficient over √(3kT/m), with the density-of-states mass. It leaves out capture through excited or hydrogen-like states, other vibrations, Auger capture and light, so a real one can be far larger. The carrier is taken to be in its band, though many oxides trap holes by themselves. A host's atom between the sites, with an empty site beside it, has sometimes just swung aside by about 1 Å, with its bonds whole. A small v is a vacancy.", "notes_with_values_in_HSE06_unless_they_name_another_method": ["Some of these results are doubtful; see the notes after them."], "band_gap_eV": {"HSE06": 7.82, "DD-r²SCAN": 10.58, "HISS": 8.97, "r²SCAN": 6.61}, "level_above_valence_band_eV": {"HSE06": 5.8, "DD-r²SCAN": 7.67, "HISS": 6.71, "r²SCAN": 4.77}, "distance_between_the_minima_u½Å": {"HSE06": 5.11, "DD-r²SCAN": 5.36, "HISS": 5.28, "r²SCAN": 5.11}, "longest_move_of_an_atom_Å": {"HSE06": 0.68, "DD-r²SCAN": 0.73, "HISS": 0.71, "r²SCAN": 0.68}, "part_of_each_relaxation_energy_from_ions_beyond_the_cell_eV": 0.33, "states": [{"charge": 1, "net_spin_μB": 0, "structure_in_HSE06": "One Ge lies on a 4-fold site of Si, with 4 O at 1.70 to 1.76 Å. One Li lies between the sites, with 4 O at 1.94 to 1.96 Å and 1 Si at 2.55 Å. Those two atoms are 2.67 Å apart.", "relaxation_energy_eV": {"HSE06": 2.69, "DD-r²SCAN": 2.96, "HISS": 2.93, "r²SCAN": 2.59}, "phonon_energy_meV": {"HSE06": 30, "DD-r²SCAN": 30, "HISS": 31, "r²SCAN": 30}, "Huang_Rhys_factor": {"HSE06": 81.0, "DD-r²SCAN": 89.0, "HISS": 88.0, "r²SCAN": 78.0}}, {"charge": 0, "net_spin_μB": 1, "structure_in_HSE06": "One Ge lies 0.35 Å from a 4-fold site of Si, with 4 O at 1.78 to 2.01 Å. One Li lies between the sites, with 4 O at 1.83 to 2.00 Å and 1 Si at 2.59 Å. Those two atoms are 2.75 Å apart.", "relaxation_is_a_rough_one_from_an_extended_curve_in": "HSE06, DD-r²SCAN, HISS and r²SCAN", "relaxation_energy_eV": {"HSE06": 2.4, "DD-r²SCAN": 2.84, "HISS": 2.84, "r²SCAN": 2.24}, "phonon_energy_meV": {"HSE06": 33, "DD-r²SCAN": 34, "HISS": 34, "r²SCAN": 33}, "Huang_Rhys_factor": {"HSE06": 65.0, "DD-r²SCAN": 75.0, "HISS": 76.0, "r²SCAN": 61.0}}], "electron_capture": {"reaction": "Ge_Si–Li_i(+1) + e⁻ → Ge_Si–Li_i(0)", "centre": "attractive", "energy_released_eV": {"HSE06": 2.03, "DD-r²SCAN": 2.91, "HISS": 2.26, "r²SCAN": 1.83}, "barrier_rests_on_an_extended_curve_in": "HSE06, DD-r²SCAN, HISS and r²SCAN", "barrier_on_the_curves_eV": {"HSE06": 0.02, "DD-r²SCAN": 0.0, "HISS": 0.04, "r²SCAN": 0.03}, "Marcus's_barrier_eV": {"HSE06": 0.03, "DD-r²SCAN": 0.0, "HISS": 0.03, "r²SCAN": 0.03}, "absorbed_light_that_frees_the_carrier_eV": {"HSE06": 4.72, "DD-r²SCAN": 5.87, "HISS": 5.19, "r²SCAN": 4.42}, "doubts_on_the_cross_section": "A value over 8.7e-14 cm² passes what s-wave scattering allows at 300 K, so it only shows that the capture is very fast.", "direct_multiphonon_cross_section_at_300_K_cm²": {"HSE06": 4e-12, "DD-r²SCAN": 8.3e-12, "HISS": 2e-12, "r²SCAN": 3.6e-12}, "its_range_among_the_hybrids_in_decades": 0.6, "in_HSE06": {"coupling_eV_per_u½Å": 0.099, "coupling_taken_at": "Ge_Si–Li_i(0)", "Sommerfeld_factor_at_300_K": 25.0, "coefficient_at_300_K_cm³_per_s": 6.7e-05, "cross_section_cm²": {"150 K": 7.9e-12, "450 K": 2.6e-12}, "its_activation_energy_near_300_K_eV": -0.03}}, "hole_capture": {"reaction": "Ge_Si–Li_i(0) + h⁺ → Ge_Si–Li_i(+1)", "centre": "neutral", "energy_released_eV": {"HSE06": 5.8, "DD-r²SCAN": 7.67, "HISS": 6.71, "r²SCAN": 4.77}, "barrier_on_the_curves_eV": {"DD-r²SCAN": "over 2.5", "HISS": "over 2.5"}, "Marcus's_barrier_eV": {"HSE06": 1.04, "DD-r²SCAN": 1.96, "HISS": 1.27, "r²SCAN": 0.58}, "emitted_light_eV": {"HSE06": 3.11, "DD-r²SCAN": 4.71, "HISS": 3.78, "r²SCAN": 2.19}, "its_width_at_0_K_eV": {"HSE06": 0.72, "DD-r²SCAN": 0.74, "HISS": 0.74, "r²SCAN": 0.7}, "direct_multiphonon_cross_section_at_300_K_cm²": {"HSE06": "under 1e-24", "DD-r²SCAN": "under 1e-24", "HISS": "under 1e-24", "r²SCAN": 8.4e-23}, "in_HSE06": {"coupling_eV_per_u½Å": 0.012, "coupling_taken_at": "Ge_Si–Li_i(0)", "Sommerfeld_factor_at_300_K": 1.0}}, "agreement_between_methods": {"the_level_lies": {"in the gap's upper half": "HSE06, DD-r²SCAN, HISS and r²SCAN"}, "the_lower_barrier_on_the_curves_is": {"the electron's": "HSE06, DD-r²SCAN, HISS and r²SCAN"}, "the_electron's_capture_is": {"not inverted": "HSE06, HISS and r²SCAN", "inverted": "DD-r²SCAN"}, "the_hole's_capture_is": {"inverted": "HSE06, DD-r²SCAN, HISS and r²SCAN"}, "range_of_λ_among_the_hybrids_as_percent_of_its_mean": 13}, "atoms_in_HSE06": {"orbital_that_takes_the_carrier": "By Löwdin's projections at x = 0.5 and one k-point, which can make like atoms differ, it has 47% on Ge1 (mostly s), 14% on O4 (mostly p), 11% on O1 (mostly p) and 6% on O2 (mostly p), and 1% on the half of the atoms that is furthest from the defect.", "bonds_and_near_distances_that_change_most_Å_from_+1_to_0": ["O4–Ge1 1.761 → 2.007", "O4–Li1 1.959 → 1.833", "O3–Ge1 1.760 → 1.882", "O1–Ge1 1.700 → 1.814", "O3–Li1 1.958 → 1.868", "O2–Ge1 1.700 → 1.779"], "columns": "atom | place at x = 0, in Å from the defect's middle | move to x = 1, in Å | moments at x = 0 and 1, in μB | Bader charges likewise", "nearest_atoms": ["Ge1 | 0.67 1.15 0.00 | 0.21 0.01 -0.09 | 0.00 0.45 | 2.63 1.98", "Li1 | -0.67 -1.15 0.00 | -0.01 0.05 -0.01 | 0.00 0.01 | 0.90 0.89", "O1 | 2.21 1.40 0.68 | -0.22 0.34 0.55 | 0.00 0.16 | -1.47 -1.49", "O2 | 0.10 2.60 -0.68 | -0.11 0.02 0.13 | 0.00 0.07 | -1.48 -1.51", "O3 | -0.48 0.44 1.12 | 0.04 -0.01 -0.09 | 0.00 0.01 | -1.52 -1.57", "O4 | 0.62 -0.20 -1.12 | -0.24 -0.16 -0.18 | 0.00 0.18 | -1.52 -1.54", "O5 | -0.49 -2.98 0.65 | -0.01 0.00 0.01 | 0.00 0.00 | -1.69 -1.69", "O6 | -2.34 -1.91 -0.65 | -0.01 -0.01 -0.02 | 0.00 0.00 | -1.69 -1.69", "O7 | 3.19 1.83 3.06 | 0.20 -0.12 0.28 | 0.00 0.01 | -1.67 -1.67"]}, "curves_in_HSE06": {"columns": "x | Q in u½Å | the cell's energy in eV above its own minimum, of Ge_Si–Li_i(+1) | of Ge_Si–Li_i(0). Brackets mark a point that the curve leaves out, as one charge's electrons are changing their state there or before it, and a dash one that wasn't obtained.", "points": ["-0.85 | -4.34 | 2.609 | (3.930)", "-0.64 | -3.27 | 1.417 | (2.890)", "-0.44 | -2.24 | 0.624 | (2.193)", "-0.23 | -1.18 | 0.164 | (1.772)", "0.00 | 0.00 | 0.000 | (1.537)", "0.17 | 0.85 | 0.074 | (1.388)", "0.33 | 1.70 | 0.283 | 1.111", "0.50 | 2.55 | 0.616 | 0.724", "0.67 | 3.41 | 1.071 | 0.353", "0.83 | 4.26 | 1.650 | 0.094", "1.00 | 5.11 | 2.359 | 0.000", "1.21 | 6.16 | 3.410 | 0.152", "1.41 | 7.19 | 4.623 | 0.599", "1.63 | 8.31 | 6.095 | 1.387", "1.87 | 9.53 | 7.878 | 2.574"]}, "host_crystal": {"primitive_cell_Å": ["4.9192 0.0000 0.0000", "-2.4596 4.2602 0.0000", "0.0000 0.0000 5.4160"], "supercell_matrix": [[-2, 1, 0], [-2, -3, 0], [2, 1, 2]], "nearest_image_Å": 13, "means_over_directions_in_r²SCAN": {"optical_permittivity": 2.4, "static_permittivity": 4.5, "mean_longitudinal_optical_phonon_meV": 124}, "masses_of_one_band_and_valley_in_HSE06": {"electron": {"density_of_states": 0.49, "harmonic_mean": 0.49}, "hole": {"density_of_states": 4.2, "harmonic_mean": 3.0}}}, "notes_on_the_results": {"notes_with_values_in_HSE06_unless_they_name_another_method": ["Ge_Si–Li_i(0) is never the lowest charge (a negative U), by at least 0.45 eV: +1 and -1 are equal at 5.35 eV from the valence band's edge.", "In HSE06, DD-r²SCAN, HISS and r²SCAN an atom moves by over 0.6 Å, so one straight vibration describes the change only roughly.", "In DD-r²SCAN the curves leave out one or more points at or between the minima, from where the energy or slope breaks from their trend, so barriers beyond that are less sure.", "In HISS the carrier changes its orbital on the defect between the minima. The curves keep to one orbital, so barriers beyond that change are less sure.", "A level that involves a strongly relaxed state can depend on the cell. "]}, "run_times": ["HSE06 relaxation and search for lower electronic states in our DFT code, 3 runs (145 atoms): 18 to 21 s each on one H100.", "HSE06 in our DFT code: both charges' relaxations, the points of both curves, and the searches for lower electronic states (145 atoms): 197 s on one H100.", "HSE06 relaxation of the perfect supercell, and band edges in the primitive cell, in our DFT code (144 atoms): 15 s on one H200.", "HSE06 electron–phonon couplings with the band edges in our DFT code (145 atoms): 104 s on one H100.", "DD-r²SCAN in our DFT code: both charges' relaxations, the points of both curves, and the searches for lower electronic states (145 atoms): 239 s on one H100.", "DD-r²SCAN relaxation of the perfect supercell, and band edges in the primitive cell, in our DFT code (144 atoms): 14 s on one H200.", "HISS in our DFT code: both charges' relaxations, the points of both curves, and the searches for lower electronic states (145 atoms): 193 s on one H100.", "HISS relaxation of the perfect supercell, and band edges in the primitive cell, in our DFT code (144 atoms): 24 s on one H200.", "r²SCAN in our DFT code: both charges' relaxations, the points of both curves, and the searches for lower electronic states (145 atoms): 616 s on 32 vCPUs (AMD EPYC 9755).", "r²SCAN relaxation of the perfect supercell, and band edges in the primitive cell, in our DFT code (144 atoms): 10 s on 32 vCPUs (AMD EPYC)."]}